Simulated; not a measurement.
{"formula": "CuZn2InSe4", "space_group": "I-42m", "property": "point defect", "of": {"defect": "Li on Zn's site"}, "method": {"name": "HSE06 supercell at one k-point, with the atoms held where r²SCAN left them after a search in PBEsol, and corrected for its size", "program": "VASP 6.6.1, with our DFT code for the band gap and the permittivities, our DFT code for the step to the valence-band top, and pydefect 0.10.1 for the correction", "known_error": "Only two deep acceptors' levels were checked, which were 0.06 and 0.13 eV deeper than measured. Any check of this hybrid's levels against measurement, here or in the notes, used r²SCAN's step from the supercell's highest filled level to the valence-band top. None was repeated with the hybrid's own step, which is used here. That step is calculated in our DFT code, and is taken to be the same in VASP."}, "notes": ["Charges from +1 to −1 were calculated, in a supercell of 48 atoms whose images lie 10.7 Å apart. There, at one mean-value k-point, away from Γ, VASP relaxed six defect structures with PBEsol, and then, with r²SCAN, the best at each charge that the defect held. A relaxation stops, often at its first step in the second functional, once it is predicted to gain under 4 meV more in the first or 8 meV in the second, and that gain is counted. One that runs out of steps may have up to 50 meV left. The size correction (after Kumagai and Oba) uses a static permittivity of 11.0 to 11.2 by axis.", "Only the nearest neighbours are listed, so longer bonds may be left out.", "A shallow level's depth isn't the hybrid's own, since the model takes its mass and permittivity from the study in r²SCAN.", "The remaining notes are on the crystal's structure and ground state.", "r²SCAN puts Cu's and Ag's filled d levels too high, so such a compound's gap is typically 0.6 to 1.1 eV too narrow, and can close."], "values": {"host_band_gap_eV": 1.43, "stable_charges": [0, -1], "transition_levels": [{"charges": "0/-1", "above_valence_band_eV": 0.06, "below_conduction_band_eV": 1.37, "kind": "shallow acceptor"}]}, "structure": {"cell": {"a": 5.735, "c": 11.497}, "sites": [["Cu", "2a", 0, 0, 0], ["Zn", "4d", 0, 0.5, 0.25], ["In", "2b", 0, 0, 0.5], ["Se", "8i", 0.2356, 0.2356, 0.1284]], "relaxed_in": "r²SCAN", "starting_structure": "a calculated one from the Materials Project"}, "ground_state": {"method": "r²SCAN", "program": "our DFT code", "energy_above_hull_meV_per_atom": 5, "magnetic_order": "none"}, "notes_on_the_results": {"notes": ["VASP then ran HSE06 on two of the defect's structures and on the perfect cell, with the atoms held. Those are the states that were stable in r²SCAN or might become so, and the hybrid hasn't tested any other charge. The valence-band top is the perfect cell's highest level, moved by HSE06's own step from its k-point to the true top, and the gap of 1.4 eV is HSE06's by our DFT code. The step from the perfect cell's highest filled level to the valence-band top is 0.30 eV, by two HSE06 runs in our DFT code on r²SCAN's structures: the perfect supercell at its one k-point, and the crystal's own cell on a k-mesh. Having only one k-point shifts that level, usually downwards through the exact exchange, and counting the step from it cancels that error.", "As the Fermi level rises through the gap, the defect's charge goes from 0 to −1. (0/−1) is shallow: no deeper state of its hole was found, and a hydrogen-like model with a calculated band mass of 0.58 free-electron masses binds it by roughly 0.064 eV. No positive state was found to be stable in the gap.", "Counting from the valence-band top, the study from r²SCAN's energies, in the same gap, has (0/−1) shallow, about 0.064 eV from the valence-band top by a hydrogen-like model.", "At a charge of −1, it has 4 Se at 2.50 Å, where Zn had 4 Se at 2.47 Å."]}, "run_times": {"this_property": ["Our DFT code, r²SCAN single point (8 atoms, 75 k-points): 10 s on 4 vCPUs (AMD EPYC).", "Our DFT code, HSE06 single point (8 atoms, 75 k-points): 33 s on 16 vCPUs (AMD EPYC).", "Our DFT code, r²SCAN single point with band energies (8 atoms, 5×5×5 k-mesh, bands at 4 k-points): 12 s on 4 vCPUs (AMD EPYC).", "Our DFT code, r²SCAN DFPT Γ-point phonons, permittivity and Born charges with their ground state (8 atoms, 200 k-points, further k-points of its own for the field's response): 70 s on 16 vCPUs (AMD EPYC).", "pydefect, finite-size charge corrections, 6 runs: 2 to 3 s each on 4 vCPUs (AMD EPYC), summing to 13 s.", "Our DFT code, HSE06 single point of the perfect supercell for the step to the valence-band top (48 atoms, 1 k-point): 15 s on 16 vCPUs (Intel Xeon).", "Our DFT code, HSE06 single point with band edges for the step to the valence-band top (8 atoms, 125 k-points): 14 s on 16 vCPUs (Intel Xeon).", "Its runs, timed or not, include those on the perfect crystal, and the semilocal search for the defect's structures."]}}